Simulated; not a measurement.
{"formula": "Co2NiRh3", "space_group": "Cmmm", "property": "magnetic ground state among collinear orders", "method": {"name": "r²SCAN", "program": "dft", "known_error": "On metals of V to Ni other than oxides and halides in our tests, it told rightly whether a magnet has a net moment or is an antiferromagnet in 82 of 96, made strong magnets' net moments 14% too large on average, and gave moments to 13 of 22 that have no magnetic order. Its competing phases and elements may have used any of our builds. Put on one zero, their energies agreed within 0.13 meV per atom in nine of ten, but about one magnetic run in fifty ended in another state."}, "notes": ["The moments are spins alone, and a site's is that within a sphere whose radius is about 0.4 of its atom's shortest bond.", "A label such as Co1 counts that element's sites, in the structure's order.", "Moments that are too large can reverse the polarisation's sign, as they do in iron.", "r²SCAN puts the magnetic metals Cr, Fe and Co too low in energy beside many of their compounds, so one that has been made can seem unstable, most of all where that element is among its competing phases.", "In our tests r²SCAN made most magnetic metals' net moments too large, a few by over half. A weak moment can be several times too large, and even a large one may not be real."], "caution": "Some of these results are doubtful; see the notes after them.", "structure": {"cell": {"a": 3.774, "b": 11.286, "c": 7.103}, "sites": [["Co", "2a", 0, 0, 0], ["Co", "2d", 0, 0, 0.5], ["Co", "4i", 0, 0.334, 0], ["Ni", "4j", 0, 0.3324, 0.5], ["Rh", "4l", 0, 0.5, 0.2509], ["Rh", "8n", 0, 0.1667, 0.2504]], "relaxed_in": "r²SCAN", "starting_structure": "a calculated one from the Alexandria database"}, "values": {"magnetic_order": "ferromagnetic", "kind_of_order_is_decided_in_this_method": true, "net_moment_μB_per_formula_unit": 7.84, "magnetisation_T": 1.21, "site_moments_μB": {"Co1": 2.23, "Co2": 2.26, "Co3": 2.22, "Ni": 0.95, "Rh1": 0.93, "Rh2": 0.93}, "spin_polarisation_at_fermi_level_percent": -54, "list_of_orders": [{"order": "parallel spins", "energy_meV_per_magnetic_atom": 0}, {"order": "spins opposed in none of the Ni–Rh2 pairs at 2.59 Å, none of the Co1–Rh2 pairs at 2.59 Å and half of the Co1–Co2 pairs at 3.55 Å (0.8 μB on only half of the Rh)", "energy_meV_per_magnetic_atom": 57}, {"order": "spins opposed in all of the Co1–Co2 pairs at 3.55 Å (no moment on Rh)", "energy_meV_per_magnetic_atom": 82}]}, "ground_state": {"method": "r²SCAN", "program": "dft", "energy_above_hull_meV_per_atom": 42}, "notes_on_the_results": {"notes": ["By their coarse meshes of k-points, the list's energies can be several meV off.", "The polarisation is averaged over about 0.1 eV, and is negative since it favours the minority spin.", "This is the lowest state found from 51 collinear starts. The list's distances and energies, per Co or Ni atom, are from rougher runs with fewer k-points, on the structure relaxed from parallel spins. With the two compared states relaxed and with the full k-points, the best other state (spins opposed in half of the Ni–Rh2 pairs at 2.59 Å, none of Co1–Rh2 at 2.59 Å and half of Co1–Co2 at 3.55 Å) lies 54 meV per Co or Ni atom higher. The list leaves out further states, from +87 up.", "The ground state leaves out spin–orbit coupling, which is strong on Rh, and can change or remove the moments, and with them the order and any gap."]}}